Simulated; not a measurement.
{"formula": "Ag2CdI4", "space_group": "I-42m", "property": "Seebeck coefficient against doping and temperature", "of": {"carriers": "electrons"}, "method": {"name": "Boltzmann equation at a constant relaxation time, on HSE06's bands with spin–orbit coupling, as our own script fitted them to its levels and r²SCAN's", "program": "The DFT code and BoltzTraP2 26.3.1", "known_error": "In our only tests with gaps over 1 eV in r²SCAN, on three oxides and TiCoSb, whose gaps reach 2.2 eV, it fell short of all 14 measured coefficients, typically by a third."}, "notes": ["BoltzTraP2 interpolated the bands from 84 k-points that symmetry leaves distinct, and misses further points near the edges by about 1 meV.", "Each mass is that of one parabolic band with as many electrons and the same conductivity or Seebeck coefficient.", "The values without an axis are for grains of all orientations side by side.", "While one sign of carrier conducts, the coefficient depends on how the relaxation time changes with energy, and not on its length. The second set of values has scattering in proportion to the density of states, which in doped crystals missed measurements by more, nearly always falling short, and sometimes had the wrong sign.", "The highest power factor is sought among the dopings of 10¹⁷ to 10²¹ per cm³ that give the coefficient the carriers' own sign, and leave the Fermi level within 0.5 eV of the gap.", "Doping only moves the Fermi level in the static crystal's bands, which is crude at 10²¹ per cm³. Phonon drag and polarons are left out, and whether the crystal can be so doped or so heated isn't calculated.", "The remaining notes are on the crystal's structure and ground state.", "r²SCAN+rVV10 puts Cu's and Ag's filled d levels too high, so such a compound's gap is typically 1 to 2 eV too narrow, and can close.", "With spin–orbit coupling a gap in r²SCAN+rVV10 is usually too narrow, so it needn't be nearer the real one than the gap without."], "caution": "Some of these results are doubtful; see the notes after them.", "values": {"net_doping_per_cm3": [1e+18, 1e+19, 1e+20, 1e+21], "seebeck_coefficient_microvolt_per_K": {"300 K": [-324, -145, -40, null], "600 K": [-416, -225, -78, null], "900 K": [-472, -278, -113, null]}, "seebeck_coefficient_with_scattering_by_density_of_states_microvolt_per_K": {"300 K": [-273, -103, -16, null], "600 K": [-361, -173, -37, null], "900 K": [-412, -219, -58, null]}, "seebeck_coefficient_by_axis_microvolt_per_K": {"a": {"300 K": [-324, -145, -40, null], "600 K": [-416, -225, -79, null], "900 K": [-473, -279, -116, null]}, "c": {"300 K": [-324, -144, -39, null], "600 K": [-414, -223, -76, null], "900 K": [-468, -274, -108, null]}}, "conductivity_over_relaxation_time_1e18_per_ohm_m_s": {"300 K": [0.1, 0.98, 8.1, null], "600 K": [0.094, 0.92, 7.8, null], "900 K": [0.087, 0.86, 7.4, null]}, "conductivity_over_relaxation_time_by_axis_1e18_per_ohm_m_s": {"a": {"300 K": [0.11, 1.0, 8.7, null], "600 K": [0.1, 0.98, 8.4, null], "900 K": [0.093, 0.91, 8.0, null]}, "c": {"300 K": [0.09, 0.87, 7.0, null], "600 K": [0.083, 0.81, 6.7, null], "900 K": [0.076, 0.75, 6.3, null]}}, "fermi_level_above_the_conduction_band_bottom_eV": {"300 K": [-0.03, 0.05, 0.26, null], "600 K": [-0.12, 0.01, 0.25, null], "900 K": [-0.23, -0.04, 0.23, null]}, "conductivity_mass_in_electron_masses": {"300 K": [0.28, 0.29, 0.35, null], "600 K": [0.3, 0.3, 0.36, null], "900 K": [0.32, 0.33, 0.38, null]}, "seebeck_mass_in_electron_masses": {"300 K": [0.27, 0.27, 0.29, null], "600 K": [0.27, 0.28, 0.29, null], "900 K": [0.28, 0.28, 0.3, null]}, "highest_power_factor_over_relaxation_time_1e10_W_per_m_K2_s": {"300 K": 2.1, "600 K": 5.6, "900 K": 9.8}, "doping_at_that_power_factor_per_cm3": {"300 K": 1e+19, "600 K": 3e+19, "900 K": 6e+19}, "seebeck_coefficient_at_that_power_factor_microvolt_per_K": {"300 K": -137, "600 K": -139, "900 K": -141}, "gap_of_these_bands_eV": 2.53}, "structure": {"cell": {"a": 6.386, "c": 12.574}, "sites": [["Ag", "4d", 0, 0.5, 0.25], ["Cd", "2a", 0, 0, 0], ["I", "8i", 0.2339, 0.2339, 0.384]], "relaxed_in": "r²SCAN+rVV10", "starting_structure": "a calculated one from the Materials Project"}, "ground_state": {"method": "r²SCAN+rVV10", "program": "dft", "energy_above_hull_meV_per_atom": 21, "magnetic_order": "none"}, "notes_on_the_results": {"notes": ["The bands are r²SCAN's, corrected by a fit to HSE06's own levels at 35 k-points. Near the edges the fit misses a point that is left out of it by about 1 meV, on average.", "The bands have a gap of 2.53 eV, against a gap of 1.97 eV in r²SCAN with spin–orbit coupling.", "Within 0.3 eV of their bottom, the conduction bands have minima at Γ (one valley).", "A null Seebeck coefficient at one doping is where the Fermi level would lie over 0.5 eV beyond the gap, which wasn't calculated."]}, "run_times": {"this_property": ["r²SCAN single point, 2 runs (7 atoms): 9 s (32 k-points) and 11 s (147 k-points) on 4 vCPUs (AMD EPYC).", "r²SCAN single point with band energies, 2 runs (7 atoms, 32 k-points): 7 s (bands at 3 k-points) and 20 s (bands at 39 k-points) on 4 vCPUs (AMD EPYC).", "r²SCAN+SOC single point with band energies, 3 runs (7 atoms, 32 k-points): from 8 s (bands at 22 k-points) to 19 s (bands at 20 k-points) on 16 vCPUs, summing to 43 s.", "r²SCAN+SOC single point with band energies (7 atoms, 32 k-points, bands at 5 k-points): 46 s on 4 vCPUs (Intel Xeon).", "Gaussian-process model of a hybrid's correction to the bands, 3 runs: 1 to 2 s each on 4 vCPUs (AMD EPYC), summing to 5 s.", "HSE06+SOC single point with band energies, 2 runs (7 atoms, 16 k-points, light settings): 75 s (bands at 12 k-points) and 6.5 min (bands at 18 k-points) on 16 vCPUs.", "BoltzTraP2, band interpolation and Boltzmann transport (7 atoms, 10 bands, 84 irreducible k-points): 6 s on 4 vCPUs (AMD EPYC).", "BoltzTraP2, band interpolation and search for valleys (7 atoms, 10 bands, 84 irreducible k-points): 3 s on 4 vCPUs (AMD EPYC).", "Together these used 2.4 vCPU-hours."]}}